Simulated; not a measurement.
{"material": "amorphous Si₀.₇Mg₀.₃O₁.₇ on monolayer MoS₂", "family": "amorphous insulators on monolayer channels", "design": {"channel": "MoS2", "host": "Si", "guest": "Mg", "share": 0.3, "nitrogen": 0}, "what": "one periodic stack of amorphous Si₀.₇Mg₀.₃O₁.₇ and monolayer MoS₂, with two interfaces", "formula": "Mg15Mo12H8O89S24Si35", "method": "A stack is periodic, with one perfect trigonal prismatic sheet of 12 formula units between the two faces of a film of the insulator. The film was melted and quenched alone by the learned potential PET-MAD, with every mass set to 25 u, and four hydrogens on each face, which extra anions balance (two H₂O in an oxide). Restraints kept it within 21 Å, the anions apart, and each hydrogen on an anion near its face. That potential, with D3's dispersion, laid the sheet on the film and set the stack's height. Then r²SCAN+rVV10 relaxed its atoms for up to about eight steps at Γ, and r²SCAN at one other k-point lined up the sheet and the film's middle by the potentials at their atoms. The insulator's edges are medians over 6 cells of the glass alone, which PET-MAD quenched and r²SCAN relaxed. They are from PBE0 with 1/ε∞ of exact exchange, in one snapshot of PET-MAD's zero-point and 300 K vibrations. The sheet is cut from the 2H crystal, as r²SCAN+rVV10 relaxes that. Its edges are the free sheet's in HSE06, each moved as spin–orbit coupling moves r²SCAN's. The code is our DFT code, but for the crystal, the spin–orbit shifts and the glass's ε∞, which are VASP's.", "check_against_measurements": {"summary": "This method failed its check, against 20 barriers for holes by photoemission on MoS₂ and WS₂ of one or more layers. A change of insulator was 1.31 eV off (root mean square), where 0.5 was allowed and predicting no change gives 1.28. The values were 1.0 eV off, and the worst, one each of TiO₂ and ZnO, 2.5 eV. Three changes of channel on silica were 0.95 eV off, against 0.57. Six conduction edges by internal photoemission were from 0.4 eV too low to 1.4 eV too high. These figures are from before hydrogen was tethered to the anions in the melt. The channel's gap, which the barrier for electrons subtracts, is unchecked, as are the density, the permittivity and the bonds.", "properties": {}}, "caveats": ["The barriers rest on the dipoles of the film's faces, which the potential and the assumed amount of hydrogen set, and the standard errors leave that out. The potential feels no long-range field, and nothing keeps a film unpolarised. So a stack's barriers are for the film's middle, between faces whose own can differ by 2 eV. An insulator that is grown on a sheet may meet it quite differently, and its screening of the sheet's gap isn't included.", "A stack has a gap if r²SCAN gives it over 0.3 eV at its one k-point. The others are averaged in, and the mean is unsound if they are the majority.", "By our own rule, a cell is partly crystallised if its cations' strongest Bragg peak is over half a perfect crystal's. Glassy ones have 0.15 to 0.4 of it, and some lie between.", "The hybrid's gaps of these glasses can miss those of real films by about 2 eV either way. Silica's is 9.9 eV against a measured 8.9 (Afanas'ev and Stesmans, 2000).", "The quick quench leaves defects in some films, such as molecules of water, or silicon with under four anions."], "against_photoemission": "This very pair wasn't compared. In the check's SiO₂ on monolayer MoS₂, the insulator's conduction edge over the channel's valence edge is 1.41 eV above one group's measured value. In the check's SiO₂ on multilayer MoS₂, the insulator's conduction edge over the channel's valence edge is 0.97 eV above one group's measured value. This design may miss by another amount.", "this_stack": {"electron_barrier_ev": 3.167, "hole_barrier_ev": 3.188, "r2scan_gap_at_one_k_point_ev": 2.124}, "mean_of_all_stacks": {"electron_barrier_ev": 2.945, "hole_barrier_ev": 3.411, "percent_with_a_gap": 100.0}, "partly_crystallised": false, "strongest_bragg_peak_of_the_cations": 0.242, "closest_pair_across_without_hydrogen": {"atoms": "S–O", "angstrom": 3.03}, "hydrogens_on_no_anion": 0, "oxygens_with_two_or_more_hydrogens": 0, "silicons_with_under_four_anions": 0, "quench_ps": 14.4, "structure_from_learned_potential": {"lattice_angstrom": [[11.0, 0.0, 0.0], [-5.5, 9.526, 0.0], [0.0, 0.0, 27.717]], "sites_fractional": [["Mo", 0.1701, 0.6548, 0.0536], ["S", 0.8374, 0.3231, 0.9971], ["S", 0.8376, 0.3219, 0.1091], ["Mo", 0.3358, 0.9884, 0.0532], ["S", 0.0046, 0.6562, 0.9978], ["S", 0.0038, 0.6558, 0.1098], ["Mo", 0.1693, 0.1553, 0.0535], ["S", 0.8373, 0.8232, 0.9979], ["S", 0.8371, 0.8233, 0.11], ["Mo", 0.3344, 0.4874, 0.0534], ["S", 0.0027, 0.1549, 0.9973], ["S", 0.0031, 0.1559, 0.1097], ["Mo", 0.5035, 0.8229, 0.0537], ["S", 0.1697, 0.489, 0.9973], ["S", 0.1693, 0.4884, 0.1095], ["Mo", 0.5024, 0.3221, 0.0534], ["S", 0.1693, 0.9888, 0.9972], ["S", 0.1696, 0.9887, 0.1095], ["Mo", 0.6715, 0.6564, 0.054], ["S", 0.3359, 0.3219, 0.9973], ["S", 0.3359, 0.3227, 0.1094], ["Mo", 0.8368, 0.9891, 0.0537], ["S", 0.5035, 0.6544, 0.9986], ["S", 0.5023, 0.655, 0.1091], ["Mo", 0.6711, 0.1555, 0.0529], ["S", 0.3362, 0.8215, 0.9974], ["S", 0.3363, 0.8227, 0.1095], ["Mo", 0.8374, 0.489, 0.0536], ["S", 0.5031, 0.1557, 0.9971], ["S", 0.5045, 0.1554, 0.1086], ["Mo", 0.0033, 0.8224, 0.0537], ["S", 0.6697, 0.4891, 0.9982], ["S", 0.6699, 0.4889, 0.1097], ["Mo", 0.0038, 0.3222, 0.0531], ["S", 0.6709, 0.9887, 0.9974], ["S", 0.6702, 0.9896, 0.1096], ["Mg", 0.1985, 0.6169, 0.6088], ["O", 0.1522, 0.0047, 0.2637], ["O", 0.4461, 0.5384, 0.2959], ["O", 0.7579, 0.7967, 0.4737], ["O", 0.5309, 0.3939, 0.3482], ["Si", 0.4199, 0.1496, 0.646], ["Mg", 0.0226, 0.929, 0.793], ["O", 0.319, 0.6813, 0.4852], ["Si", 0.83, 0.8451, 0.6962], ["Mg", 0.3282, 0.7474, 0.7366], ["Si", 0.6969, 0.7819, 0.6035], ["O", 0.3809, 0.7295, 0.2867], ["O", 0.8622, 0.7696, 0.7419], ["Si", 0.4798, 0.4071, 0.7037], ["O", 0.4196, 0.0875, 0.2795], ["O", 0.9886, 0.8042, 0.3232], ["O", 0.973, 0.2421, 0.868], ["Si", 0.4374, 0.6501, 0.7984], ["O", 0.1956, 0.2416, 0.5428], ["O", 0.5486, 0.8555, 0.3928], ["Si", 0.6798, 0.635, 0.4521], ["O", 0.0989, 0.8818, 0.5806], ["O", 0.9544, 0.0521, 0.8062], ["O", 0.3574, 0.1871, 0.8527], ["O", 0.5622, 0.7238, 0.2229], ["Si", 0.9812, 0.6576, 0.3115], ["O", 0.0198, 0.5438, 0.5699], ["O", 0.6227, 0.5272, 0.7289], ["Si", 0.7299, 0.417, 0.2635], ["O", 0.2531, 0.6218, 0.3729], ["O", 0.5571, 0.958, 0.7521], ["O", 0.3977, 0.5121, 0.8275], ["O", 0.9744, 0.215, 0.5872], ["O", 0.0647, 0.3637, 0.5054], ["O", 0.5006, 0.1459, 0.3699], ["O", 0.8511, 0.5114, 0.7418], ["Mg", 0.9335, 0.2264, 0.459], ["O", 0.4405, 0.6502, 0.7404], ["O", 0.7259, 0.1342, 0.5538], ["O", 0.7374, 0.1474, 0.4602], ["Si", 0.6425, 0.9237, 0.3474], ["O", 0.5961, 0.2473, 0.5086], ["O", 0.2297, 0.9935, 0.7877], ["Si", 0.959, 0.8027, 0.6131], ["Si", 0.962, 0.11, 0.3756], ["O", 0.0542, 0.0696, 0.3407], ["Mg", 0.4218, 0.6839, 0.4234], ["O", 0.9646, 0.8984, 0.6594], ["O", 0.825, 0.7696, 0.5787], ["Si", 0.0173, 0.9516, 0.2982], ["Si", 0.3513, 0.8179, 0.5169], ["O", 0.5836, 0.2072, 0.7635], ["O", 0.5075, 0.7882, 0.9005], ["Si", 0.9041, 0.9389, 0.4758], ["Si", 0.8569, 0.5241, 0.4124], ["Si", 0.8668, 0.1, 0.8381], ["Si", 0.3133, 0.205, 0.5586], ["O", 0.2883, 0.7034, 0.6688], ["O", 0.4286, 0.4731, 0.6624], ["Si", 0.6223, 0.3946, 0.5297], ["O", 0.336, 0.7923, 0.5743], ["O", 0.8419, 0.5633, 0.8983], ["O", 0.5353, 0.5961, 0.4293], ["O", 0.8362, 0.3839, 0.6425], ["Mg", 0.4007, 0.8951, 0.6365], ["O", 0.8916, 0.9291, 0.2634], ["O", 0.7141, 0.3742, 0.4064], ["Si", 0.6323, 0.1206, 0.5022], ["Mg", 0.0658, 0.4701, 0.3845], ["Mg", 0.3804, 0.1287, 0.7436], ["O", 0.2908, 0.075, 0.526], ["O", 0.3716, 0.3043, 0.7447], ["Si", 0.653, 0.8143, 0.8708], ["Mg", 0.3614, 0.8218, 0.8641], ["Mg", 0.4685, 0.6722, 0.672], ["O", 0.3204, 0.8834, 0.345], ["O", 0.6426, 0.8055, 0.3099], ["O", 0.8678, 0.571, 0.2701], ["O", 0.3416, 0.1525, 0.1989], ["Si", 0.6619, 0.9894, 0.7045], ["Si", 0.3152, 0.0308, 0.84], ["O", 0.0152, 0.2727, 0.3901], ["O", 0.7176, 0.7185, 0.89], ["O", 0.2357, 0.8971, 0.8757], ["Si", 0.8834, 0.5057, 0.6034], ["O", 0.5248, 0.2973, 0.6757], ["O", 0.7093, 0.3278, 0.3128], ["Si", 0.4558, 0.0284, 0.3276], ["O", 0.1999, 0.8154, 0.5026], ["O", 0.0303, 0.9138, 0.4914], ["Mg", 0.7448, 0.3293, 0.7121], ["Si", 0.5955, 0.086, 0.7914], ["O", 0.5073, 0.1065, 0.6107], ["O", 0.7401, 0.4525, 0.571], ["Si", 0.2747, 0.7248, 0.3277], ["Si", 0.4736, 0.4096, 0.296], ["O", 0.2254, 0.4618, 0.586], ["O", 0.5405, 0.6807, 0.5882], ["Si", 0.1139, 0.3276, 0.5556], ["O", 0.5867, 0.0089, 0.3143], ["O", 0.5581, 0.8832, 0.6647], ["Mg", 0.0964, 0.5614, 0.5011], ["O", 0.9709, 0.5062, 0.4442], ["O", 0.7505, 0.1328, 0.8116], ["Si", 0.3104, 0.1283, 0.2562], ["Si", 0.8179, 0.6674, 0.8638], ["O", 0.3283, 0.7117, 0.8073], ["O", 0.8132, 0.6414, 0.4213], ["O", 0.9544, 0.044, 0.4298], ["Si", 0.6125, 0.3087, 0.3603], ["O", 0.7251, 0.1492, 0.6882], ["O", 0.7593, 0.9515, 0.5989], ["O", 0.4663, 0.0175, 0.8318], ["Si", 0.7735, 0.5926, 0.7558], ["O", 0.7686, 0.9765, 0.8777], ["Mg", 0.7073, 0.1947, 0.6211], ["O", 0.1285, 0.6693, 0.2976], ["O", 0.49, 0.967, 0.5032], ["O", 0.7418, 0.3398, 0.2156], ["Mg", 0.4139, 0.4845, 0.5929], ["O", 0.6618, 0.5212, 0.4938], ["O", 0.9299, 0.6528, 0.6324], ["O", 0.9425, 0.5588, 0.3604], ["O", 0.7926, 0.96, 0.7155], ["O", 0.8066, 0.0363, 0.355], ["O", 0.6984, 0.7407, 0.6614], ["O", 0.3068, 0.1761, 0.6158], ["O", 0.8918, 0.0464, 0.5139], ["O", 0.5919, 0.4319, 0.2557], ["O", 0.3453, 0.0214, 0.6836], ["O", 0.7461, 0.5978, 0.8132], ["O", 0.3293, 0.2692, 0.2822], ["O", 0.5956, 0.7769, 0.8168], ["Si", 0.5075, 0.6984, 0.278], ["O", 0.4649, 0.3551, 0.5527], ["O", 0.9754, 0.8002, 0.8504], ["Si", 0.8398, 0.0816, 0.5633], ["Mg", 0.3601, 0.3324, 0.8151], ["Si", 0.1516, 0.9195, 0.5249], ["H", 0.8271, 0.3392, 0.2091], ["H", 0.7964, 0.8808, 0.2763], ["H", 0.5024, 0.665, 0.1975], ["H", 0.4397, 0.2001, 0.1906], ["H", 0.0685, 0.8235, 0.8666], ["H", 0.7708, 0.5102, 0.9221], ["H", 0.9328, 0.2936, 0.8821], ["H", 0.4947, 0.7518, 0.9332]]}, "structure_after_r2scan": {"lattice_angstrom": [[11.0, 0.0, 0.0], [-5.5, 9.526, 0.0], [0.0, 0.0, 27.717]], "sites_fractional": [["Mo", 0.1743, 0.6385, 0.0545], ["S", 0.8411, 0.3056, 0.9977], ["S", 0.8416, 0.305, 0.1104], ["Mo", 0.3403, 0.9722, 0.0542], ["S", 0.0086, 0.6392, 0.9984], ["S", 0.0077, 0.6383, 0.1111], ["Mo", 0.1741, 0.1384, 0.0542], ["S", 0.8426, 0.8063, 0.9983], ["S", 0.841, 0.8052, 0.1111], ["Mo", 0.3398, 0.4711, 0.0536], ["S", 0.0071, 0.1378, 0.9978], ["S", 0.0079, 0.1389, 0.1107], ["Mo", 0.5077, 0.8064, 0.0544], ["S", 0.1735, 0.4721, 0.9975], ["S", 0.1742, 0.4712, 0.1104], ["Mo", 0.5068, 0.3053, 0.0541], ["S", 0.1736, 0.9717, 0.9978], ["S", 0.174, 0.972, 0.1107], ["Mo", 0.6755, 0.6394, 0.0542], ["S", 0.34, 0.3043, 0.9974], ["S", 0.3404, 0.3064, 0.1101], ["Mo", 0.8411, 0.972, 0.0546], ["S", 0.5079, 0.6389, 0.9983], ["S", 0.5067, 0.6378, 0.1098], ["Mo", 0.6746, 0.1388, 0.054], ["S", 0.3402, 0.8054, 0.998], ["S", 0.3409, 0.8059, 0.1107], ["Mo", 0.8414, 0.4721, 0.0544], ["S", 0.5072, 0.1385, 0.9977], ["S", 0.5082, 0.1389, 0.11], ["Mo", 0.0079, 0.8054, 0.0546], ["S", 0.6741, 0.4718, 0.9984], ["S", 0.674, 0.4721, 0.1106], ["Mo", 0.0076, 0.305, 0.0539], ["S", 0.6752, 0.9726, 0.9981], ["S", 0.6742, 0.9724, 0.1109], ["Mg", 0.1973, 0.6219, 0.6099], ["O", 0.1476, 0.0068, 0.2628], ["O", 0.4397, 0.5408, 0.2987], ["O", 0.7544, 0.8005, 0.4752], ["O", 0.5159, 0.3866, 0.3495], ["Si", 0.4198, 0.1547, 0.6453], ["Mg", 0.0276, 0.9332, 0.7924], ["O", 0.3173, 0.6861, 0.4851], ["Si", 0.8298, 0.8496, 0.6959], ["Mg", 0.341, 0.7644, 0.7373], ["Si", 0.6975, 0.788, 0.6032], ["O", 0.3758, 0.7323, 0.2871], ["O", 0.8622, 0.7734, 0.7414], ["Si", 0.4805, 0.4125, 0.703], ["O", 0.4148, 0.0959, 0.2832], ["O", 0.9786, 0.8032, 0.3207], ["O", 0.9788, 0.2525, 0.8639], ["Si", 0.4459, 0.661, 0.7984], ["O", 0.195, 0.2471, 0.5425], ["O", 0.5439, 0.8584, 0.3919], ["Si", 0.6773, 0.64, 0.4524], ["O", 0.0989, 0.8902, 0.5802], ["O", 0.9545, 0.052, 0.8057], ["O", 0.364, 0.1952, 0.8517], ["O", 0.5525, 0.7188, 0.2234], ["Si", 0.9745, 0.6575, 0.3103], ["O", 0.0187, 0.5485, 0.5698], ["O", 0.6232, 0.5318, 0.7287], ["Si", 0.7198, 0.4149, 0.2645], ["O", 0.247, 0.6236, 0.373], ["O", 0.5554, 0.9637, 0.7508], ["O", 0.4085, 0.5235, 0.8277], ["O", 0.9745, 0.2217, 0.5869], ["O", 0.0635, 0.3688, 0.5049], ["O", 0.4988, 0.1456, 0.3732], ["O", 0.852, 0.5168, 0.7421], ["Mg", 0.9316, 0.2274, 0.4592], ["O", 0.449, 0.6618, 0.7405], ["O", 0.7256, 0.1386, 0.5534], ["O", 0.7358, 0.1513, 0.4598], ["Si", 0.6383, 0.9274, 0.3467], ["O", 0.597, 0.2529, 0.5088], ["O", 0.2346, 0.9978, 0.7879], ["Si", 0.9593, 0.8094, 0.6128], ["Si", 0.9571, 0.1111, 0.3751], ["O", 0.0485, 0.0691, 0.3403], ["Mg", 0.4181, 0.6878, 0.4234], ["O", 0.965, 0.9049, 0.6592], ["O", 0.8252, 0.775, 0.5783], ["Si", 0.0118, 0.9535, 0.2969], ["Si", 0.3497, 0.8226, 0.5169], ["O", 0.585, 0.2136, 0.763], ["O", 0.5145, 0.7937, 0.9008], ["Si", 0.9017, 0.942, 0.4759], ["Si", 0.853, 0.5302, 0.4122], ["Si", 0.8703, 0.1068, 0.8363], ["Si", 0.3126, 0.2101, 0.558], ["O", 0.2916, 0.7103, 0.6695], ["O", 0.4293, 0.4796, 0.662], ["Si", 0.6218, 0.3997, 0.5297], ["O", 0.3339, 0.7966, 0.5743], ["O", 0.8424, 0.5693, 0.8986], ["O", 0.533, 0.6013, 0.4295], ["O", 0.8355, 0.3903, 0.6424], ["Mg", 0.401, 0.9001, 0.636], ["O", 0.888, 0.9362, 0.2621], ["O", 0.7084, 0.3812, 0.4073], ["Si", 0.6314, 0.1251, 0.5021], ["Mg", 0.0596, 0.4711, 0.3847], ["Mg", 0.3811, 0.1344, 0.7432], ["O", 0.2905, 0.0812, 0.5249], ["O", 0.3729, 0.3103, 0.7442], ["Si", 0.6606, 0.8255, 0.8703], ["Mg", 0.3666, 0.8286, 0.8656], ["Mg", 0.4683, 0.678, 0.6719], ["O", 0.3147, 0.8852, 0.3458], ["O", 0.6383, 0.8096, 0.309], ["O", 0.8626, 0.5661, 0.2689], ["O", 0.3458, 0.151, 0.1996], ["Si", 0.6629, 0.9949, 0.7037], ["Si", 0.3212, 0.0379, 0.8401], ["O", 0.0113, 0.2738, 0.3901], ["O", 0.7259, 0.7307, 0.8896], ["O", 0.242, 0.906, 0.8765], ["Si", 0.8829, 0.5121, 0.6033], ["O", 0.5244, 0.3028, 0.6746], ["O", 0.701, 0.3288, 0.3143], ["Si", 0.4509, 0.031, 0.3298], ["O", 0.1985, 0.8203, 0.5026], ["O", 0.0289, 0.9178, 0.4907], ["Mg", 0.748, 0.3357, 0.7121], ["Si", 0.598, 0.0926, 0.7905], ["O", 0.5075, 0.1118, 0.6102], ["O", 0.7394, 0.4604, 0.5711], ["Si", 0.269, 0.7271, 0.328], ["Si", 0.4647, 0.4102, 0.2972], ["O", 0.225, 0.4679, 0.5856], ["O", 0.5416, 0.6874, 0.5872], ["Si", 0.1137, 0.3337, 0.5552], ["O", 0.5808, 0.012, 0.314], ["O", 0.5601, 0.8895, 0.6637], ["Mg", 0.0942, 0.5669, 0.501], ["O", 0.9673, 0.5128, 0.444], ["O", 0.7543, 0.138, 0.8087], ["Si", 0.3062, 0.131, 0.2565], ["Si", 0.8212, 0.674, 0.8635], ["O", 0.337, 0.7219, 0.808], ["O", 0.8107, 0.6489, 0.4208], ["O", 0.948, 0.043, 0.429], ["Si", 0.605, 0.3092, 0.3621], ["O", 0.727, 0.1551, 0.6879], ["O", 0.7624, 0.9583, 0.5992], ["O", 0.472, 0.0246, 0.8318], ["Si", 0.7736, 0.5976, 0.7558], ["O", 0.7724, 0.9887, 0.8775], ["Mg", 0.7075, 0.2007, 0.621], ["O", 0.1237, 0.6724, 0.2973], ["O", 0.4886, 0.9718, 0.5034], ["O", 0.7192, 0.3286, 0.2171], ["Mg", 0.4141, 0.4914, 0.5924], ["O", 0.6606, 0.5251, 0.4933], ["O", 0.9316, 0.66, 0.6322], ["O", 0.9356, 0.5613, 0.3597], ["O", 0.7917, 0.9637, 0.7156], ["O", 0.8024, 0.0402, 0.3539], ["O", 0.6987, 0.7452, 0.661], ["O", 0.3055, 0.1795, 0.6152], ["O", 0.8924, 0.0524, 0.5136], ["O", 0.5871, 0.439, 0.2579], ["O", 0.3456, 0.0273, 0.6832], ["O", 0.7465, 0.6031, 0.8133], ["O", 0.321, 0.2734, 0.2801], ["O", 0.6049, 0.7892, 0.8161], ["Si", 0.501, 0.6988, 0.2788], ["O", 0.4644, 0.3599, 0.5526], ["O", 0.98, 0.8025, 0.8492], ["Si", 0.8404, 0.0874, 0.5631], ["Mg", 0.3696, 0.3431, 0.8145], ["Si", 0.1512, 0.9258, 0.5243], ["H", 0.7763, 0.2851, 0.2162], ["H", 0.7922, 0.8871, 0.2744], ["H", 0.4994, 0.6501, 0.1991], ["H", 0.4445, 0.19, 0.1931], ["H", 0.072, 0.828, 0.8662], ["H", 0.7675, 0.5118, 0.9207], ["H", 0.9458, 0.3167, 0.8705], ["H", 0.494, 0.7364, 0.9297]]}, "definitions": "The barrier for holes is the channel's valence edge less the insulator's, and that for electrons is the insulator's conduction edge less the channel's. By our own rule, the glass's valence edge passes over one filled level for every 20 anions, which in oxides usually puts it 0.2 to 0.7 eV under the highest, and with nitrogen can put it further. Its conduction edge passes over up to as many empty levels that are spread over fewer than ten atoms.", "run_times": ["r²SCAN and HSE06 on the channel in our DFT code, 2 runs (3 to 12 atoms): 8 to 30 s each on 16 vCPUs (AMD EPYC, Intel Xeon).", "melt, quench and vibrations of the glass with PET-MAD, 6 runs (119 atoms): 2,478 to 2,575 s each on 4 vCPUs (AMD EPYC).", "r²SCAN relaxation of the glass in our DFT code, 6 runs (119 atoms): 84 to 289 s each on 16 vCPUs (AMD EPYC).", "levels of the glass in our DFT code, once with HSE06 and twice with dielectric-dependent PBE0, 6 runs (119 atoms): 257 to 471 s each on 16 vCPUs (AMD EPYC, Intel Xeon).", "melt and quench of the film with PET-MAD, 16 runs (147 atoms): 1,114 to 2,959 s each on 4 vCPUs (AMD EPYC, Intel Xeon).", "relaxation of the sheet on the film with PET-MAD and D3, 16 runs (183 atoms): 528 to 905 s each on 4 vCPUs (AMD EPYC).", "r²SCAN+rVV10 relaxation of the stack in our DFT code, 16 runs (183 atoms): 61 to 139 s each on 16 vCPUs (AMD EPYC)."]}